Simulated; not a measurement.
{"series": "Ions by the loss of CO from Ru(C4H6)(CO)ₙ, in the gas", "what_changes": "the number of CO ligands, n", "about": "These values are gathered from the members' own records, and the series may have further members that aren't given here. A pair of members is compared in the methods that have both. The methods disagree on it if two put it in opposite orders, each by more than any stated margin, and it's otherwise too close to tell if one is within that margin. Signs are counted likewise. A percentage is null where the mean size is within the margin. Agreement between methods doesn't show that they're right.", "quantities": [{"quantity": "the threshold at 0 K of dissociative ionisation, in eV", "methods_and_checks": ["A threshold is the least energy that an electron has to bring for the parts at rest, with no barrier or resonance calculated, and a negative one means that the step gives out energy. Single points in PySCF, in a triple-zeta basis with diffuse functions (quadruple zeta for CCSD(T)), on ωB97X-D3(BJ) structures, with a shared spin–orbit shift and, unless the value is vertical, zero-point energy. A member may never have been made. Each ion has the lowest form that any start reached. Other isomers weren't searched for, and may lie lower. The check that follows covers only the members that are marked as within it. On 16 measured thresholds of dissociative ionisation (of halomethanes, three hydrides and three carbonyls), ωB97M-V is off by a mean of 0.25 eV (2.1%), which passes the limit of 3% that was set beforehand, as do its trends."], "members": [{"member": "e⁻ + Ru(C4H6)(CO) → Ru(C4H6)⁺ + CO + 2 e⁻", "ωB97M-V": 8.38, "PBE0-D3(BJ)": 8.73, "r²SCAN-D4": 8.96, "B2GP-PLYP-D3(BJ)": 8.88, "CCSD(T)": 8.69}, {"member": "e⁻ + Ru(C4H6)(CO)2 → Ru(C4H6)(CO)⁺ + CO + 2 e⁻", "note": "ωB97M-V lies 0.36 eV outside the other functionals' range for this value, so the main value is unsure. In smaller compounds of transition metals where it did so, CCSD(T) usually lay towards the others.", "ωB97M-V": 8.65, "PBE0-D3(BJ)": 9.01, "r²SCAN-D4": 9.28, "B2GP-PLYP-D3(BJ)": 9.27}, {"member": "e⁻ + Ru(C4H6)(CO)3 → Ru(C4H6)(CO)2⁺ + CO + 2 e⁻", "note": "ωB97M-V lies 0.35 eV outside the other functionals' range for this value, so the main value is unsure. In smaller compounds of transition metals where it did so, CCSD(T) usually lay towards the others. ", "ωB97M-V": 8.61, "PBE0-D3(BJ)": 8.95, "r²SCAN-D4": 9.18, "B2GP-PLYP-D3(BJ)": 9.26}], "agreement": {"margin": 0.05, "all methods": {"on_each_member's_sign": {"agree": 3, "disagree": 0}, "on_each_pair's_order": {"agree": 2, "disagree": 0, "too_close_to_tell": 1}}, "PBE0-D3(BJ) against ωB97M-V": {"on_each_member's_sign": {"agree": 3, "disagree": 0}, "on_each_pair's_order": {"agree": 2, "disagree": 0, "too_close_to_tell": 1}, "mean_difference": 0.35, "mean_absolute_difference_as_percent_of_the_mean_size": 4.1, "mean_absolute_difference_in_changes_between_members_as_percent_of_their_mean_size": 7.4}, "r²SCAN-D4 against ωB97M-V": {"on_each_member's_sign": {"agree": 3, "disagree": 0}, "on_each_pair's_order": {"agree": 2, "disagree": 0, "too_close_to_tell": 1}, "mean_difference": 0.593, "mean_absolute_difference_as_percent_of_the_mean_size": 6.9, "mean_absolute_difference_in_changes_between_members_as_percent_of_their_mean_size": 22.2}, "B2GP-PLYP-D3(BJ) against ωB97M-V": {"on_each_member's_sign": {"agree": 3, "disagree": 0}, "on_each_pair's_order": {"agree": 2, "disagree": 0, "too_close_to_tell": 1}, "mean_difference": 0.59, "mean_absolute_difference_as_percent_of_the_mean_size": 6.9, "mean_absolute_difference_in_changes_between_members_as_percent_of_their_mean_size": 55.6}}}, {"quantity": "the threshold at 0 K of dissociative attachment, with the electron on what remains, in eV", "methods_and_checks": ["A threshold is the least energy that an electron has to bring for the parts at rest, with no barrier or resonance calculated, and a negative one means that the step gives out energy. Single points in PySCF, in a triple-zeta basis with diffuse functions (quadruple zeta for CCSD(T)), on ωB97X-D3(BJ) structures, with a shared spin–orbit shift and, unless the value is vertical, zero-point energy. A member may never have been made. Each ion has the lowest form that any start reached. Other isomers weren't searched for, and may lie lower. Thresholds of attachment aren't checked against measurements."], "members": [{"member": "e⁻ + Ru(C4H6)(CO) → Ru(C4H6)⁻ + CO", "ωB97M-V": 1.82, "PBE0-D3(BJ)": 2.05, "r²SCAN-D4": 2.19, "B2GP-PLYP-D3(BJ)": 2.11, "CCSD(T)": 1.76}, {"member": "e⁻ + Ru(C4H6)(CO)2 → Ru(C4H6)(CO)⁻ + CO", "ωB97M-V": 0.91, "PBE0-D3(BJ)": 1.06, "r²SCAN-D4": 1.16, "B2GP-PLYP-D3(BJ)": 1.08}, {"member": "e⁻ + Ru(C4H6)(CO)3 → Ru(C4H6)(CO)2⁻ + CO", "ωB97M-V": 0.42, "PBE0-D3(BJ)": 0.51, "r²SCAN-D4": 0.45, "B2GP-PLYP-D3(BJ)": 0.52}], "agreement": {"margin": 0.05, "all methods": {"on_each_member's_sign": {"agree": 3, "disagree": 0}, "on_each_pair's_order": {"agree": 3, "disagree": 0}}, "PBE0-D3(BJ) against ωB97M-V": {"on_each_member's_sign": {"agree": 3, "disagree": 0}, "on_each_pair's_order": {"agree": 3, "disagree": 0}, "mean_difference": 0.157, "mean_absolute_difference_as_percent_of_the_mean_size": 14.9, "mean_absolute_difference_in_changes_between_members_as_percent_of_their_mean_size": 10.0}, "r²SCAN-D4 against ωB97M-V": {"on_each_member's_sign": {"agree": 3, "disagree": 0}, "on_each_pair's_order": {"agree": 3, "disagree": 0}, "mean_difference": 0.217, "mean_absolute_difference_as_percent_of_the_mean_size": 20.6, "mean_absolute_difference_in_changes_between_members_as_percent_of_their_mean_size": 24.3}, "B2GP-PLYP-D3(BJ) against ωB97M-V": {"on_each_member's_sign": {"agree": 3, "disagree": 0}, "on_each_pair's_order": {"agree": 3, "disagree": 0}, "mean_difference": 0.187, "mean_absolute_difference_as_percent_of_the_mean_size": 17.8, "mean_absolute_difference_in_changes_between_members_as_percent_of_their_mean_size": 13.6}}}]}